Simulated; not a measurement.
{"formula": "Rb2CuHgCl6", "space_group": "I4/mmm", "property": "magnetic ground state among collinear orders", "method": {"name": "r²SCAN+rVV10", "program": "dft", "known_error": "On insulators without a U in our tests, it told rightly whether a magnet has a net moment or is an antiferromagnet in 124 of 135, missed measured ordered moments by 0.4 μB on average, and gave an order to 9 of 22 that really have none. Its competing phases and elements may have used any of our builds. Put on one zero, their energies agreed within 0.13 meV per atom in nine of ten, but about one magnetic run in fifty ended in another state."}, "notes": ["The moments are spins alone, and a site's is that within a sphere whose radius is about 0.4 of its atom's shortest bond.", "A label such as Cl2 counts that element's sites, in the structure's order.", "The values with spin–orbit coupling rest on a further run, with no atom moved and the spins started along c. All the others leave it out.", "r²SCAN binds monovalent Cu in halides too weakly against divalent Cu and the metal, by 0.3 to 0.5 eV for each Cu atom in our tests against measurement. So it makes the real CuCl, CuBr and CuI unstable, and halides with less Cu too stable.", "Without a U, the gap in r²SCAN+rVV10 of a compound with moments on an open d shell can be several times too narrow."], "caution": "Some of these results are doubtful; see the notes after them.", "structure": {"cell": {"a": 7.202, "c": 10.282}, "sites": [["Rb", "4d", 0, 0.5, 0.25], ["Cu", "2a", 0, 0, 0], ["Hg", "2b", 0, 0, 0.5], ["Cl", "4e", 0, 0, 0.2676], ["Cl", "8h", 0.2242, 0.2242, 0]], "relaxed_in": "r²SCAN+rVV10", "starting_structure": "a calculated one, made by putting other elements into a structure from the Materials Project or the Crystallography Open Database and relaxing it with the learned potential PET-OMat"}, "values": {"magnetic_order": "antiferromagnetic", "kind_of_order_is_decided_in_this_method": true, "net_moment_μB_per_formula_unit": 0.0, "site_moments_μB": {"Cu": [0.52, -0.52], "Cl2": [0.07, -0.07]}, "with_spin_orbit": {"sizes_of_spin_moments_μB": {"Cu": 0.52}}, "without_it_on_the_same_k_points": {"sizes_of_spin_moments_μB": {"Cu": 0.52}}, "list_of_orders": [{"order": "the ground state's order (spins opposed in half of the Cu–Cu pairs at 7.20 Å and half at 7.24 Å)", "energy_meV_per_magnetic_atom": -5.0}, {"order": "parallel spins", "energy_meV_per_magnetic_atom": 0}, {"order": "spins opposed in all of the Cu–Cu pairs at 7.20 Å and half at 7.24 Å", "energy_meV_per_magnetic_atom": 4.2}, {"order": "spins opposed in none of the Cu–Cu pairs at 7.20 Å and all at 7.24 Å", "energy_meV_per_magnetic_atom": 7.5}]}, "ground_state": {"method": "r²SCAN+rVV10", "program": "dft", "energy_above_hull_meV_per_atom": 14}, "notes_on_the_results": {"notes": ["By their coarse meshes of k-points, the list's energies can be several meV off.", "Spins are opposed in half of the Cu–Cu pairs at 7.20 Å and in half at 7.24 Å. The spins form alternating (101) layers, 5.9 Å apart. With its spins parallel, the net moment is 1.00 μB per formula unit, which counts the spin outside the spheres too.", "This is the lowest state found from five collinear starts. The list's distances and energies, per Cu, are from rougher runs with fewer k-points, on the structure relaxed from parallel spins. With the full k-points, and relaxed only where that promised a gain, this state lies 5.3 meV per Cu below parallel spins. Relaxing this order promised next to no gain, so its structure is the one to which the parallel start relaxed. The list leaves out the state without moments, which lies at +199."]}}